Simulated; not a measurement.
{"formula": "Sc3Ni4Ge2Si2", "space_group": "Immm", "property": "orbital make-up of the electronic states", "method": {"name": "r²SCAN, with Löwdin's projections of the states", "program": "our DFT code", "known_error": "In our tests on 61 crystals, our DFT code and VASP agreed within 0.05 eV on a centre and 1 point on a share nine times in ten, but another choice of orbitals often changes a share by 10 to 60% of itself, and typically moves a centre by 0.1 eV, or by 0.3 for an early metal's d and 0.7 for a metal's p."}, "notes": ["Our DFT code projects the states on free atoms' orbitals, made orthogonal by Löwdin's method, and our own script averages over energy, so counts and shares are approximate.", "A shell's centre is the mean energy of the middle 80% of its filled states, over all its element's atoms, and its marks are the means around their 10% and 90% points. Its count includes its share of the bonds, so a formally empty shell has one too.", "Energies are from the Fermi level, and states are counted down to −12 eV, or −17 for Sc 3d, Ge 4s, Ge 4p and Si 3p. A shell may have gaps between its marks, so its centre is a mean and needn't be a level. Weight in a distant band can pull a mark far out, and the centre too.", "Densities of states are of both spins, and are converged to about 5%, except beside narrow peaks and in dips. Those at the Fermi level are averaged over about 0.1 eV, so beside a steep edge they take in its tail.", "The rest of the states lies in shells that aren't named, such as most elements' outer s, or in no orbital, as between the atoms. Most metals' empty p shells aren't projected on, so their neighbours' counts and shares take in part of that weight.", "The d shell of Sc is wide enough to take in part of the neighbours' states, so its weight in the filled states and at the Fermi level can be too high."], "caution": "The crystal's structure or ground state is in some doubt; see the notes after the results.", "values": {"filled_shells": {"Sc 3d": {"electrons_per_atom": 1.9, "centre_eV": -2.3, "lower_mark_eV": -6.7, "upper_mark_eV": -0.4}, "Ni 3d": {"electrons_per_atom": 8.9, "centre_eV": -2.19, "lower_mark_eV": -3.7, "upper_mark_eV": -1.0}, "Ge 4s": {"electrons_per_atom": 1.4, "centre_eV": -9.53, "lower_mark_eV": -10.8, "upper_mark_eV": -5.3}, "Ge 4p": {"electrons_per_atom": 3.3, "centre_eV": -3.67, "lower_mark_eV": -5.8, "upper_mark_eV": -0.9}, "Si 3p": {"electrons_per_atom": 3.2, "centre_eV": -3.11, "lower_mark_eV": -6.0, "upper_mark_eV": -0.8}}, "states_at_the_fermi_level_per_eV_per_atom": 0.54, "mean_states_per_eV_per_atom_in_ranges_from_the_fermi_level": {"−1.5 to 0 eV": 0.78, "−0.3 to 0 eV": 0.48, "0 to 0.3 eV": 0.61, "0 to 1.5 eV": 0.43}, "shares_at_the_fermi_level_percent": {"Ni 3d": 42, "Sc 3d": 31, "Ge 4p": 13, "Si 3p": 10, "the rest": 5}, "states_at_the_fermi_level_per_eV_per_atom_of_its_element": {"Sc 3d": 0.6, "Ni 3d": 0.61, "Ge 4s": 0.009, "Ge 4p": 0.37, "Si 3p": 0.29}}, "structure": {"cell": {"a": 3.894, "b": 6.508, "c": 12.664}, "sites": [["Sc", "2a", 0, 0, 0], ["Sc", "4j", 0.5, 0, 0.3743], ["Ni", "8l", 0, 0.3045, 0.3282], ["Ge", "4i", 0, 0, 0.2201], ["Si", "4h", 0, 0.1877, 0.5]], "relaxed_in": "r²SCAN", "starting_structure": "a calculated one from the Open Quantum Materials Database"}, "ground_state": {"method": "r²SCAN", "program": "our DFT code", "energy_above_hull_meV_per_atom": 75, "magnetic_order": "none"}, "notes_on_the_results": {"notes": ["Within 1.5 eV of the Fermi level the density of states, per eV and atom and averaged over about 0.1 eV, is highest (1.30) at −1.25 eV. Within 1.5 eV of the Fermi level it is lowest (0.23) at +1.00 eV.", "The remaining notes are on the crystal's structure and ground state.", "The crystal lies 75 meV per atom above another structure of this formula, one from OQMD in space group Immm too but with its atoms arranged differently."]}, "run_times": {"this_property": ["Our DFT code, r²SCAN single point with density of states (11 atoms, 10×10×10 k-mesh, 18×18×18 k-mesh for the density of states): 49 s on 16 vCPUs (AMD EPYC)."]}}